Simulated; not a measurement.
{"formula": "AgCdInS3", "space_group": "Cm", "property": "point defect", "of": {"defect": "S vacancy", "site": ["S", "2a", 0.5004, 0, 0.2547]}, "method": {"name": "r²SCAN+rVV10 supercell at one k-point, searched from several starting structures in PBEsol, corrected for its size, and set against HSE06's band edges", "program": "VASP 6.6.1, with our DFT code for the band edges and the permittivity, and pydefect 0.10.1 for the correction", "known_error": "Seven anion vacancies' levels were 0.6 eV from measured ones on average; formation energies were 0.5 eV off for Schottky and Frenkel pairs, nearly all in halides, and a like calculation of neutral oxygen vacancies was 0.8 eV off."}, "notes": ["Charges from +2 to −2 were calculated, in a supercell of 48 atoms whose images lie 10.0 Å apart. There, at one mean-value k-point, away from Γ, VASP relaxed 15 defect structures with PBEsol, and then, with r²SCAN+rVV10, the best at each charge that the defect held. A relaxation stops, often at its first step in the second functional, once it is predicted to gain under 4 meV more in the first or 8 meV in the second, and that gain is counted. One that runs out of steps may have up to 50 meV left. The size correction (after Kumagai and Oba) uses a static permittivity of 9.2 to 10.3 by axis. Of three sites it is on the one that is lowest at a charge of +2, by 0.15 and 0.54 eV in PBEsol. Its other charges were started only there, and on another site its levels may differ.", "The remaining notes are on the crystal's structure and ground state.", "r²SCAN+rVV10 puts Cu's and Ag's filled d levels too high, so such a compound's gap is typically 0.6 to 1.1 eV too narrow, and can close."], "caution": "Some of these results are doubtful; see the notes after them.", "structure": {"cell": {"a": 13.647, "b": 4.076, "c": 5.87, "beta": 115.59}, "sites": [["Ag", "2a", 0, 0, 0], ["Cd", "2a", 0.3358, 0, 0.3373], ["In", "2a", 0.6627, 0, 0.6511], ["S", "2a", 0.167, 0, 0.9073], ["S", "2a", 0.5004, 0, 0.2547], ["S", "2a", 0.829, 0, 0.5848]], "relaxed_in": "r²SCAN+rVV10", "starting_structure": "a calculated one, made by putting other elements into a structure from the Materials Project or the Crystallography Open Database and relaxing it with the learned potential PET-OMat"}, "values": {"host_band_gap_eV": 1.25, "stable_charges": [2, 0], "transition_levels": [{"charges": "+2/0", "above_valence_band_eV": 0.06, "below_conduction_band_eV": 1.2}], "formation_energy_with_fermi_level_at_valence_band_top_eV": {"+2": 1.33, "0": 1.45, "-1": 3.0}, "formation_energy_with_fermi_level_in_mid_gap_eV": 1.45, "growth_for_these_energies": {"favours_the_defect": "most", "chemical_potentials_from_elements_at_0_K_eV": {"S": -0.32}, "in_equilibrium_with": ["the phases into which the crystal would decompose, in its place", "elemental Ag", "solid Ag₂S from the Materials Project"]}, "opposite_growth": {"chemical_potentials_from_elements_at_0_K_eV": {"S": -0.08}, "in_equilibrium_with": ["the phases into which the crystal would decompose, in its place", "solid Ag₂S from the Materials Project", "solid AgS₂ (structure by analogy)"], "adds_to_formation_energy_eV": 0.24}}, "ground_state": {"method": "r²SCAN+rVV10", "program": "our DFT code", "energy_above_hull_meV_per_atom": 20, "magnetic_order": "none"}, "notes_on_the_results": {"notes": ["Aligned by the mean electrostatic potential, HSE06's valence-band top lies 0.46 eV below r²SCAN+rVV10's, and its conduction-band bottom 0.24 eV above r²SCAN+rVV10's, whose gap is 0.55 eV with the supercell's settings. Unless it is said below, a deep level stays put while those edges move, so its depth changes by that edge's shift.", "The level (+2/0) takes more than one electron at once (negative U), and there the charge +1 lies 1.00 eV higher with its electron self-trapped (and its self-interaction taken out). No negative state was found to be stable in the gap (though the crossing (0/−1) lies only 0.30 eV inside the conduction band).", "At a charge of +2, its nearest In (at first 2.42 Å away) moves about 0.8 Å outwards, its nearest Cd (at first 2.49 Å away) moves about 0.65 Å outwards, and its 2 nearest Ag (at first 2.53 Å away) move about 0.6 Å outwards. At a charge of 0, its nearest In (at first 2.42 Å away) moves about 0.55 Å inwards, its nearest Cd (at first 2.49 Å away) moves about 0.45 Å inwards, and its 2 nearest Ag (at first 2.53 Å away) move about 0.85 Å inwards.", "These energies put the crystal 20 meV per atom above its competing phases of other formulas, which is within the functional's error, so it is taken as level with them, which narrows the chemical potentials' range or fixes them.", "That near the valence-band top, and at so high a charge, (+2/0) may not lie in the gap at all, given the error of the correction for the cell's size.", "These further numbers aren't settled. The distortion that traps the electron costs 0.40 eV, so that its light would peak at 0.66 eV.", "These numbers aren't settled, and are only for information. With the Fermi level at the valence-band top, the formation energy came out at 4.85 eV at a charge of −2.", "With the Fermi level at the valence-band top, the formation energy is 2.39 eV at a charge of +1. By these runs that charge is never stable.", "The level (+2/0) lies inside r²SCAN's own valence band, and would leave the gap if it moved with that edge to HSE06's."]}, "run_times": {"this_property": ["Our DFT code, r²SCAN single point, 2 runs (6 atoms): 6 s (64 k-points) and 18 s (243 k-points) on 4 vCPUs (Intel Xeon).", "Our DFT code, r²SCAN single point with band energies, 2 runs (6 atoms, 144 k-points): 10 s (bands at 10 k-points) and 29 s (bands at 283 k-points) on 4 vCPUs (Intel Xeon).", "Our DFT code, HSE06 single point with band energies (6 atoms, 135 k-points, bands at 1 k-point): 2.4 min on 16 vCPUs (Intel Xeon).", "Our DFT code, r²SCAN single point with band energies (6 atoms, 135 k-points, bands at 4 k-points): 5 s on 4 vCPUs (Intel Xeon 6975P-C).", "Our DFT code, r²SCAN DFPT Γ-point phonons, permittivity and Born charges with their ground state (6 atoms, 243 k-points, further k-points of its own for the field's response): 7 s on one H100 GPU.", "pydefect, finite-size charge corrections, 19 runs: 1 to 3 s each on 4 vCPUs, summing to 48 s.", "Its runs, timed or not, include those on the perfect crystal, and any on an element, but not those behind its hull of competing phases."]}}